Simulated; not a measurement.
{"material": "amorphous Si₉₅B₅ oxynitride with 17% N", "family": "silicate glasses and oxynitrides", "design": {"base": "Si", "second": "B", "second_percent": 5, "third": null, "third_percent": 0, "fourth": null, "fourth_percent": 0, "nitrogen": 17}, "nominal_atomic_percent": {"B": 1.77, "N": 10.97, "O": 53.57, "Si": 33.68}, "method": "One cell of this glass, which learned potentials quenched from the melt and DFT then relaxed. One cell's values scatter about the glass's. Springs kept the hot anions from pairing. So fast a quench leaves more disorder than a real glass has, and the composition may really crystallise or unmix. VASP then calculated the cells in r²SCAN+rVV10 at one k-point, without spin. A cell counts as relaxed if no force is over 0.15 eV/Å. A learned potential proposes how the ions follow a strain or a field, and directions in which it slides are pinned. That can leave one cell's modulus a fifth too high. The moduli are Voigt's averages, an upper bound. Neighbours are counted within 1.32 times the cation's usual distance to its three nearest anions, and their means are over the cations. The mean bond length averages each kind of bond's median. The formation energy is from the elements' crystals and molecules, whose runs had their own cutoff and k-meshes, with no correction. The electrons' responses are plain r²SCAN's. The spectrum is of independent electrons on a finer mesh, with the empty bands raised by HSE06's shift. Tauc's line is fitted where α is 30,000 to 200,000 per cm, and no gap is given where it ends well below the cells' lowest transitions. The index is at 633 nm, from ε∞ in a finite field, with that spectrum's dispersion.", "check_against_measurements": {"summary": "Against measurements on dense films and bulk glasses of oxides and oxynitrides, this method's mean error, and its root-mean-square error in a change, were: density 1% low and 5% (45 cases); Young's modulus 18% low and 21% (29 cases); index 1% high and 3% (34 cases); dielectric constant κ 3% low and 37% (76 cases); Tauc gap 13% low and 23% (31 cases, and 1 with no value). Over amorphous materials of all sorts, they were 1% high and 2% for 50 bond lengths, and 1% high and 13% for 53 coordination numbers. No formation energy or thermal conductivity was compared.", "properties": {"density": {"bar": "met", "least_change_taken_as_resolved": "12%"}, "Young's modulus": {"bar": "missed, with an error in a change of 21% (23% among films), against a bar of 11% and 64% for predicting no change", "least_change_taken_as_resolved": "26%"}, "refractive index": {"bar": "missed, with an error in a change of 4.1% among films, against a bar of 3.5% and 19% for predicting no change", "least_change_taken_as_resolved": "7%"}, "dielectric constant κ": {"bar": "missed, with an error in a change of 37% (45% among films), against a bar of 15% and 90% for predicting no change", "least_change_taken_as_resolved": "57%"}, "Tauc gap": {"bar": "missed, with an error in a change of 23%, against a bar of 9% and 39% for predicting no change", "least_change_taken_as_resolved": "26%"}, "mean bond length": {"bar": "missed, with an error in a change of 2.7% among films, against a bar of 2% and 22% for predicting no change", "least_change_taken_as_resolved": "4%"}, "mean coordination number": {"bar": "missed, with an error in a change of 13% (15% among films), against a bar of 10% and 69% for predicting no change", "least_change_taken_as_resolved": "17%"}}}, "atoms_in_the_cell": {"B": 2, "N": 10, "O": 52, "Si": 32}, "density_g_per_cm3": 2.241, "youngs_modulus_gpa": 88.66, "mean_coordination": 3.941, "mean_bond_length_angstrom": 1.635, "formation_energy_ev_per_atom": -2.559, "static_dielectric_constant": 4.199, "refractive_index": 1.524, "tauc_gap_ev": 6.885, "bulk_modulus_gpa": 60.454, "shear_modulus_gpa": 35.307, "electronic_dielectric_constant": 2.292, "hse06_gap_between_levels_at_gamma_ev": 5.84, "failures": [], "structure_from_the_learned_potential": {"cubic_cell_side_angstrom": 11.202, "positions_angstrom": {"B": [[6.441, 5.95, 10.19], [5.37, 10.753, 11.069]], "N": [[6.864, 7.338, 10.093], [7.695, 3.983, 6.991], [3.221, 4.647, 4.355], [0.665, 5.224, 5.458], [9.393, 4.053, 9.484], [10.228, 3.391, 0.835], [6.612, 9.992, 11.124], [8.561, 8.621, 7.984], [10.729, 11.013, 4.152], [7.753, 8.054, 1.394]], "O": [[1.858, 6.337, 3.293], [2.252, 0.316, 3.366], [5.57, 0.665, 0.676], [2.504, 3.66, 6.682], [0.64, 3.93, 3.117], [10.407, 8.017, 1.597], [4.07, 6.711, 6.759], [0.685, 6.173, 1.204], [5.039, 3.609, 6.286], [10.425, 6.283, 3.542], [1.329, 10.915, 8.346], [0.712, 4.69, 10.098], [3.984, 7.631, 4.038], [4.295, 10.369, 10.336], [3.586, 8.08, 8.961], [1.876, 6.109, 7.793], [10.904, 8.245, 8.233], [6.608, 6.875, 7.566], [9.355, 4.334, 4.727], [6.985, 4.97, 9.441], [6.947, 3.361, 4.535], [8.687, 2.463, 2.875], [0.488, 1.918, 4.732], [0.069, 1.98, 9.262], [2.138, 8.649, 6.928], [6.191, 8.875, 3.293], [4.328, 10.362, 4.467], [8.938, 8.92, 3.745], [0.482, 8.496, 3.535], [9.476, 8.626, 10.562], [10.377, 9.026, 5.824], [5.701, 8.439, 5.741], [2.21, 11.075, 5.876], [7.662, 10.701, 2.345], [2.925, 6.017, 11.11], [8.238, 1.23, 0.574], [0.459, 1.565, 2.042], [1.79, 3.742, 0.913], [10.119, 10.725, 9.202], [3.801, 10.45, 7.803], [3.656, 1.871, 4.949], [9.66, 6.563, 6.232], [10.63, 0.763, 6.952], [4.276, 5.839, 2.145], [6.113, 5.732, 5.354], [7.867, 3.844, 0.631], [9.266, 6.093, 0.144], [9.022, 1.766, 5.285], [5.954, 9.275, 8.519], [0.16, 4.049, 7.692], [5.476, 5.509, 11.036], [4.941, 7.889, 0.664]], "Si": [[1.367, 4.796, 6.944], [7.138, 0.098, 0.947], [9.803, 9.134, 9.097], [4.999, 8.887, 4.357], [1.524, 4.86, 4.063], [8.066, 4.323, 8.482], [9.852, 8.013, 6.956], [2.302, 10.249, 7.24], [8.722, 2.606, 1.294], [4.356, 6.355, 0.618], [3.533, 6.165, 3.519], [9.226, 7.643, 0.615], [1.543, 5.21, 0.22], [10.258, 5.62, 5.018], [0.221, 7.141, 2.547], [7.052, 8.081, 8.539], [3.641, 3.409, 5.535], [10.459, 9.335, 4.227], [9.215, 4.511, 11.162], [5.612, 6.927, 6.316], [8.51, 3.005, 4.386], [11.146, 0.55, 8.461], [4.422, 9.508, 8.947], [0.484, 3.15, 1.694], [11.042, 3.615, 9.199], [3.202, 0.326, 4.678], [10.454, 1.039, 5.387], [7.695, 9.114, 2.751], [2.879, 7.379, 7.636], [0.729, 0.85, 3.474], [6.496, 4.187, 5.867], [6.493, 8.321, 0.252]]}}, "structure_relaxed_by_dft": {"cubic_cell_side_angstrom": 11.193, "positions_angstrom": {"B": [[6.438, 5.95, 10.177], [5.364, 10.755, 11.068]], "N": [[6.862, 7.334, 10.085], [7.694, 3.963, 6.983], [3.217, 4.648, 4.35], [0.66, 5.22, 5.45], [9.391, 4.045, 9.477], [10.217, 3.394, 0.838], [6.605, 9.986, 11.135], [8.556, 8.614, 7.977], [10.724, 11.003, 4.151], [7.752, 8.036, 1.406]], "O": [[1.848, 6.339, 3.293], [2.251, 0.323, 3.356], [5.576, 0.678, 0.693], [2.496, 3.659, 6.676], [0.639, 3.926, 3.106], [10.421, 8.015, 1.588], [4.06, 6.692, 6.744], [0.687, 6.159, 1.209], [5.033, 3.614, 6.29], [10.41, 6.278, 3.54], [1.33, 10.899, 8.34], [0.712, 4.681, 10.089], [3.977, 7.635, 4.026], [4.294, 10.374, 10.323], [3.587, 8.073, 8.952], [1.868, 6.099, 7.797], [10.901, 8.232, 8.245], [6.591, 6.867, 7.566], [9.332, 4.333, 4.716], [7.002, 4.974, 9.436], [6.928, 3.35, 4.53], [8.669, 2.458, 2.87], [0.488, 1.924, 4.724], [0.082, 1.975, 9.256], [2.136, 8.635, 6.912], [6.191, 8.874, 3.295], [4.327, 10.361, 4.464], [8.932, 8.904, 3.761], [0.489, 8.49, 3.54], [9.448, 8.634, 10.559], [10.383, 9.015, 5.833], [5.689, 8.431, 5.742], [2.198, 11.066, 5.864], [7.678, 10.693, 2.345], [2.919, 6.021, 11.094], [8.238, 1.235, 0.562], [0.454, 1.561, 2.034], [1.795, 3.735, 0.907], [10.11, 10.72, 9.195], [3.803, 10.435, 7.78], [3.654, 1.872, 4.95], [9.65, 6.552, 6.238], [10.626, 0.765, 6.946], [4.266, 5.843, 2.139], [6.119, 5.727, 5.342], [7.856, 3.848, 0.627], [9.265, 6.094, 0.13], [9.01, 1.761, 5.282], [5.956, 9.274, 8.525], [0.149, 4.044, 7.682], [5.469, 5.507, 11.022], [4.937, 7.889, 0.652]], "Si": [[1.357, 4.793, 6.938], [7.14, 0.103, 0.95], [9.791, 9.129, 9.094], [4.997, 8.887, 4.355], [1.519, 4.852, 4.058], [8.059, 4.303, 8.476], [9.849, 8.003, 6.961], [2.299, 10.237, 7.227], [8.714, 2.609, 1.292], [4.35, 6.355, 0.61], [3.525, 6.166, 3.516], [9.225, 7.642, 0.619], [1.543, 5.206, 0.217], [10.243, 5.613, 5.017], [0.229, 7.133, 2.554], [7.048, 8.076, 8.533], [3.637, 3.41, 5.533], [10.456, 9.326, 4.234], [9.208, 4.513, 11.151], [5.604, 6.915, 6.311], [8.492, 2.998, 4.384], [11.141, 0.546, 8.455], [4.418, 9.508, 8.939], [0.485, 3.145, 1.684], [11.037, 3.607, 9.189], [3.196, 0.331, 4.673], [10.446, 1.04, 5.381], [7.698, 9.105, 2.756], [2.874, 7.366, 7.631], [0.725, 0.848, 3.465], [6.49, 4.181, 5.865], [6.496, 8.314, 0.257]]}}, "run_times": ["melt and quench on the learned potential PET-MAD-S 1.6 (with VASP's single points, to correct its pressure), 6 runs (96 to 104 atoms): 3,048 to 7,976 s each on 4 vCPUs (AMD EPYC).", "r²SCAN+rVV10 relaxation in VASP, 6 runs (96 to 104 atoms): 260 to 752 s each on 16 vCPUs (AMD EPYC).", "r²SCAN response to a field in VASP, 4 runs (96 to 101 atoms): 819 to 2,122 s each on 16 vCPUs (AMD EPYC, Intel Xeon).", "r²SCAN response to a field in VASP (again, by damped steps, as the Born charges had missed their sum rule), 2 runs (99 to 101 atoms): 866 to 2,193 s each on 16 vCPUs (AMD EPYC, Intel Xeon).", "r²SCAN+rVV10 force constants in VASP, 4 runs (96 to 101 atoms): 251 to 729 s each on 16 vCPUs (AMD EPYC).", "r²SCAN+rVV10 elastic constants in VASP, 6 runs (96 to 104 atoms): 626 to 1,250 s each on 16 vCPUs (AMD EPYC, Intel Xeon).", "HSE06 levels in VASP, 4 runs (96 to 101 atoms): 119 to 196 s each on 16 vCPUs (AMD EPYC, Intel Xeon).", "r²SCAN optical spectrum in VASP, 4 runs (96 to 101 atoms): 358 to 611 s each on 16 vCPUs (AMD EPYC, Intel Xeon)."]}